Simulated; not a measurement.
{"step": "SiH3CH3* → SiH2CH3* + H*", "covered_by": "iPr-amd*, 2 in the cell, or 1.3 a nm²", "abbreviations": {"iPr-amd": "N,N'-diisopropylacetamidinate, C8H17N2"}, "face": "CoSi(100)", "about": "Part of a network of reactions for the thermal atomic layer deposition of CoSi on itself. The slab was cut from the crystal at rev-vdW-DF2's lattice (a = 4.419 Å), and is 7.5 Å thick, with its lowest 50% of atoms held and Co and Si outermost. In rev-vdW-DF2 it had the lowest surface energy, by only 1 to 3%, of 29 endings of 6 low-index faces that aren't polar, each in its smallest cell, at chemical potentials midway between those of the film's equilibria with its two neighbouring solids. In rev-vdW-DF2's tests of this slab with Cl, CO and an adatom, a finer k-mesh than the energies' moved an energy of adsorption by up to 0.008 eV (0.5%), a wider cell (where the site was the same) by 0.005 eV (0.3%), and more held layers by 0.01 eV (0.7%), where the percentages are of those energies' mean size. The clean slab has no moment in rev-vdW-DF2, but r²SCAN+rVV10 has a magnetic state that is 20 meV an atom lower, which isn't used.", "method": "Plane-wave PAW DFT in our DFT code. rev-vdW-DF2 made the structures and vibrations, from starts that learned potentials proposed, and r²SCAN+rVV10, optB88-vdW and RPBE are single points on those structures. optB88-vdW is close kin to rev-vdW-DF2, so their agreement shows little. RPBE has no dispersion, so it binds large fragments too weakly, to the slab and to each other. A star marks what is adsorbed. Energies are electronic, with no zero-point energy unless they say so. PET-MAD ran with D3 dispersion. The slab is Co64Si64, with its lowest 64 atoms held, in a cell of 1.56 nm² by 25 Å, with a dipole correction. Its k-mesh is 2×2 shifted for structures and 2×2 shifted for energies, which are extrapolated from a Gaussian smearing of 0.2 eV. Each energy had a search for lower electronic states. rev-vdW-DF2's also tested for a magnet, and the other methods have spin only where it found one. In a bond or a structure the slab's atoms are marked (s) and the layer's (l), and z is from the slab's highest atom under the layer alone. Atoms count as bonded within 1.22 times the sum of their covalent radii plus 0.1 Å, and hollows of different stacking aren't told apart. Wavenumbers are with the slab held still, so by the reduced mass the stretch of a bond to one of its atoms is too low, by up to about half where that atom is much the lighter. The layer is held still too, so the stretch of a heavy atom's bond to one of its light atoms can be several times too low. The layer's copies are spectators, and whatever the equation names is added to them. Every structure has that same count, which stay whole on the slab but are arranged anew, and its energy is taken against the layer alone, as its own search arranged it, which needn't be the lowest way. What is added can squeeze the spectators into the rest of a small cell, which can cost more than on a wide face at this coverage. Only a metal atom that is added, bare or in a complex, may bond to spectators, and not if one of its ligands is their like. Any other bond to one counts as another species, and so as another step. Whether such a layer would form, or last at a process's temperature, isn't tested here. Each reactant and product is at its lowest found, in a cell of its own with the whole layer. But SiH3CH3* was sought by landing the free molecule, so a lower form may lie behind a barrier. A path may pass through such a form, and the values still count from the given one.", "the_layer_alone_in_rev-vdW-DF2": {"copies_by_their_bonds": {"N to 1 Co; N to 1 Si": 2}}, "search": "The learned potential PET-MAD began 18 scans and 40 guesses with the bonds half made, tried tops in 64 further arrangements of the spectators, and refined the lowest. DFT tried 3 of its lowest paths, and a lower one may exist. Moves between sites, of the spectators too, are taken to be faster than the step.", "known_errors": ["Against 15 barriers of small molecules on Ru, Rh, Ir and NiAl, derived from measurements (three are those of functionals that match molecular beams, one of them RPBE), the mean absolute error was 0.41 eV (46% of the mean size) in rev-vdW-DF2, 0.50 (55%) in r²SCAN+rVV10, 0.35 (39%) in optB88-vdW and 0.16 (18%) in RPBE. On average rev-vdW-DF2 put the 7 from the gas 0.56 eV (77%) too low, the 5 splittings on the surface 0.29 eV (31%) too low and the 3 recombinations 0.28 eV (22%) too high. In rev-vdW-DF2, 29 differences between them of over 0.2 eV (0.87 on average) were 58% off, and 86% had the right sign. So rev-vdW-DF2 missed our pass mark (0.2 eV and 25%, with differences under 50% off and 85% right in sign). RPBE met it. Trends between faces are barely tested. No measured case had a halogen, a precursor or a large ligand, or was on Mo or a silicide.", "That check is of clean faces. Among spectators only two values were checked, water's binding among O on Ru and CO's barrier to burning among O on Rh (with 0.44 of a layer, against the measured 0.5), and the mean absolute error was 0.18 eV (20% of the mean size) in rev-vdW-DF2, 0.33 (37%) in r²SCAN+rVV10, 0.18 (21%) in optB88-vdW and 0.27 (30%) in RPBE. These are too few for a pass.", "A lower arrangement may exist. A fragment that is no step's reactant has seldom had such a start.", "Of 161 random states and tops on covered faces, a search twice as long from another seed found one lower by over 0.1 eV for 29 (18%), by 1.12 eV at most, and only a higher one for 25. It found one for 1 of the 2 that had none.", "In 14 random cases with no spin in the narrower cells, VASP's r²SCAN+rVV10 gave the saddles' heights over their two ends within 0.008 eV of this program's on average (1.0% of their mean size), and 0.04 eV at worst."], "outcome": "The top is a saddle that was converged on DFT's forces, with a negative curvature along its mode. DFT relaxations from its two sides gave the structures before and after it. Those could stop at 0.05 eV/Å, so either may be a shelf and no true minimum.", "top_above_the_reactants_eV": {"covered": {"rev-vdW-DF2": 0.19, "r²SCAN+rVV10": 0.21, "optB88-vdW": 0.21, "RPBE": 0.19, "range": "0.02 eV, 10% of their mean size (0.02 eV without RPBE)"}, "clean": {"rev-vdW-DF2": 0.2, "r²SCAN+rVV10": 0.23, "optB88-vdW": 0.23, "RPBE": 0.22}}, "top_above_the_free_molecule_eV": {"covered": {"rev-vdW-DF2": -0.94, "r²SCAN+rVV10": -1.18, "optB88-vdW": -0.85, "RPBE": 0.17, "range": "1.35 eV, 172% of their mean size (0.33 eV without RPBE)", "signs": "differ, but only by RPBE's"}, "clean": {"rev-vdW-DF2": -1.01, "r²SCAN+rVV10": -1.25, "optB88-vdW": -0.88, "RPBE": -0.3}}, "top_above_the_products_eV": {"covered": {"rev-vdW-DF2": 0.63, "r²SCAN+rVV10": 0.7, "optB88-vdW": 0.56, "RPBE": 0.59, "range": "0.14 eV, 23% of their mean size (0.14 eV without RPBE)"}, "clean": {"rev-vdW-DF2": 0.48, "r²SCAN+rVV10": 0.54, "optB88-vdW": 0.41, "RPBE": 0.39}}, "reaction_energy_eV": {"covered": {"rev-vdW-DF2": -0.45, "r²SCAN+rVV10": -0.49, "optB88-vdW": -0.35, "RPBE": -0.4, "range": "0.14 eV, 33% of their mean size (0.14 eV without RPBE)", "signs": "agree"}, "clean": {"rev-vdW-DF2": -0.27, "r²SCAN+rVV10": -0.32, "optB88-vdW": -0.18, "RPBE": -0.16}}, "rise_of_the_top_from_the_clean_face_eV": {"rev-vdW-DF2": 0.07, "r²SCAN+rVV10": 0.06, "optB88-vdW": 0.03, "RPBE": 0.47, "range": "0.44 eV, 279% of their mean size (0.04 eV without RPBE)", "signs": "too near zero to tell"}, "entrance": "PET-MAD pressed the molecule through the layer onto the slab and lifted it off in several ways, and DFT relaxed only the highest point of the lowest one or two, with the height of its centre held and springs that keep its bonds from stretching far, which can raise it. A point whose layer then moved by over 0.8 Å is passed over, so the easiest way in may be lower. It lay 5.7 Å from the slab, and at -0.14 eV against the free molecule in rev-vdW-DF2. So no clear barrier over the gas was seen, but the potential may hide one further in. The layer moved by up to 0.4 Å in that relaxation, so a point further in may lie higher.", "rates": {"about": "By transition-state theory, at kT/h over the highest in free energy of the top and the two sides, with no tunnelling, diffusion or count of equivalent paths. Where two fragments meet, a constant is per site, and is to be multiplied by both coverages. The adsorbate's atoms vibrate harmonically on a rigid slab, with imaginary modes and those under 50 cm⁻¹ raised to that, which understates the entropy of what is loosely bound. They leave out the layer's own vibrations and the entropy of its arrangements.", "°C": [200, 300, 400], "forward": {"rev-vdW-DF2_zero_point_change_to_the_top_eV": -0.06, "rev-vdW-DF2_prefactor_over_the_top_at_300_°C_per_s": "8.3e+12", "log10_rate_constant_per_s": {"rev-vdW-DF2": [11.5, 11.8, 12.0], "r²SCAN+rVV10": [11.3, 11.6, 11.9], "optB88-vdW": [11.2, 11.6, 11.8], "RPBE": [11.5, 11.8, 12.0], "range": [0.3, 0.2, 0.2], "range_without_RPBE": [0.3, 0.2, 0.2]}}, "backward": {"rev-vdW-DF2_zero_point_change_to_the_top_eV": -0.02, "rev-vdW-DF2_prefactor_over_the_top_at_300_°C_per_s": "1.4e+13", "log10_rate_constant_per_s": {"rev-vdW-DF2": [6.6, 7.7, 8.6], "r²SCAN+rVV10": [5.8, 7.2, 8.1], "optB88-vdW": [7.3, 8.4, 9.1], "RPBE": [7.0, 8.1, 8.9], "range": [1.5, 1.2, 1.0], "range_without_RPBE": [1.5, 1.2, 1.0]}}, "from_the_gas": {"about": "Of an ideal gas that is trapped at every collision, and then either leaves or takes this step, on 15 sites a nm². It assumes a free way to where the path begins, which may be a ready hole in the layer, so the real chance may be orders of magnitude lower.", "collisions_per_site_and_s_at_10_Pa": [12000.0, 11000.0, 10000.0], "log10_chance_per_collision_if_the_way_in_is_free": {"rev-vdW-DF2": [0.0, 0.0, 0.0], "r²SCAN+rVV10": [0.0, 0.0, 0.0], "optB88-vdW": [0.0, 0.0, 0.0], "RPBE": [-5.6, -5.2, -4.9], "range": [5.6, 5.2, 4.9], "range_without_RPBE": [0.0, 0.0, 0.0]}}}, "in_rev-vdW-DF2": {"apart": {"SiH3CH3*": "Si to 1 Co and 1 Si; H to 1 Co; H to 1 Si", "SiH2CH3*": "Si to 2 Co and 2 Si; H to 1 Co", "H*": "H to 1 Co and 1 Si"}, "along_the_path": {"before": {"eV_against_the_top_on_the_structures_mesh": -0.18, "parting_Si5–H7_Å": 1.78, "bonded": "Si to 1 Co and 1 Si; H to 1 Co; H to 1 Si"}, "top": {"eV_against_the_top_on_the_structures_mesh": 0.0, "parting_Si5–H7_Å": 2.47, "bonded": "Si to 1 Co and 1 Si; H to 1 Co; H to 1 Si"}, "after": {"eV_against_the_top_on_the_structures_mesh": -0.03, "parting_Si5–H7_Å": 2.76, "bonded": "Si to 1 Co and 1 Si; H to 2 Co; H to 1 Si"}}, "at_the_top": {"bonds_to_the_slab_Å": {"Si5–Co(s)": [2.19], "Si5–Si(s)": [2.55], "H7–Co(s)": [1.54], "H8–Si(s)": [1.76]}, "own_bonds_Å": {"C1–H2": 1.1, "C1–H3": 1.1, "C1–H4": 1.1, "C1–Si5": 1.89, "Si5–H6": 1.51, "Si5–H8": 1.63}, "bader_charge_e": -0.27, "bader_charges_e": {"C1": -0.69, "H2": 0.01, "H3": 0.02, "H4": -0.0, "Si5": 1.93, "H6": -0.65, "H7": -0.18, "H8": -0.7}, "work_function_eV": {"the_layer_alone": 3.44, "with_it": 3.39}, "wavenumbers_cm-1": "455i 80 122 166 193 244 305 365 507 633 666 707 797 852 1141 1213 1397 1398 1538 1736 2060 2923 2997 3012", "to_the_nearest_spectators_Å": ["H2–H(l) 2.42", "Si5–H(l) 2.80"], "structure_Å": "C1 0.00 0.00 3.03; H2 0.96 -0.46 3.30; H3 -0.60 -0.77 2.52; H4 -0.51 0.31 3.96; Si5 0.33 1.44 1.85; H6 0.66 2.68 2.64; H7 2.46 0.99 0.69; H8 -1.20 1.94 1.58; Si(s) -1.06 2.16 -0.16; Co(s) 1.18 1.13 -0.15; H(l) 2.80 -2.05 3.27; H(l) 2.29 1.94 3.78"}}, "notes": ["Some of the clean face's values are from a cell of another width."], "doubts": ["Some of these results are doubtful; see the notes after them."], "notes_on_the_results": {"doubts": ["On PET-MAD 12 of 56 starts of SiH3CH3* broke up, so it may split where it reaches the slab, as most of those starts put it in a ready hole in the layer. Its state is only the lowest that stayed whole.", "On PET-MAD 10 of 40 starts of SiH3CH3* on the clean face broke up, so it may split as it lands. Its state is only the lowest that stayed whole."]}, "run_times": ["a search for a fragment's layers with the learned potential PET-MAD (236 atoms): 4,004 s on 16 vCPUs (AMD EPYC).", "anneals by molecular dynamics, and relaxations with a learned potential, and not DFT (182 atoms): 47 s on one shared H100.", "relaxations with a learned potential, and not DFT (182 atoms): 3 s on one shared H100.", "rev-vdW-DF2 relaxation of a slab in our DFT code, 4 runs (182 atoms): 355 to 525 s each on 16 vCPUs (AMD EPYC).", "rev-vdW-DF2 single point on a slab in our DFT code, with a search for lower electronic states, 3 runs (182 to 190 atoms): 168 to 2,839 s each on 16 vCPUs (AMD EPYC, Intel Xeon).", "a search for a fragment's poses with the learned potential PET-MAD (136 atoms): 539 s on 16 vCPUs (Intel Xeon).", "a search for a step's saddles with the learned potential PET-MAD, 2 runs (136 to 190 atoms): 1,588 to 1,834 s each on 16 vCPUs (AMD EPYC, Intel Xeon).", "a search for a fragment's poses among spectators with the learned potential PET-MAD (190 atoms): 2,142 s on 16 vCPUs (AMD EPYC).", "rev-vdW-DF2 search for a saddle and its ends in our DFT code, with the learned potential PET-MAD choosing the steps (190 atoms): 1,485 s on 16 vCPUs (AMD EPYC).", "r²SCAN+rVV10 single point on a slab in our DFT code, with a search for lower electronic states, 2 runs (182 to 190 atoms): 241 to 472 s each on 16 vCPUs (AMD EPYC).", "optB88-vdW single point on a slab in our DFT code, with a search for lower electronic states, 2 runs (182 to 190 atoms): 71 to 88 s each on 16 vCPUs (AMD EPYC).", "RPBE single point on a slab in our DFT code, with a search for lower electronic states, 2 runs (182 to 190 atoms): 44 to 52 s each on 16 vCPUs (AMD EPYC).", "rev-vdW-DF2 force constants of an adsorbate by finite differences in our DFT code, 2 runs (190 atoms): 802 to 1,210 s each on 16 vCPUs (AMD EPYC, Intel Xeon)."]}